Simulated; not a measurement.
{"formula": "Rb2HgCdF6", "space_group": "Fm-3m", "property": "relaxed structure and formation energy", "method": {"name": "r²SCAN", "program": "dft", "known_error": "On oxides and halides in our tests, it missed measured formation enthalpies by 0.07 eV per atom and volumes by 1% on average. Its competing phases and elements may have used any of our builds. Put on one zero, their energies agreed within 0.13 meV per atom in nine of ten, but about one magnetic run in fifty ended in another state."}, "notes": ["A learned potential took the relaxation's first steps, and DFT finished it. No distortion of lower symmetry was looked for, except any that an order of spins or orbitals brings, so the crystal may be unstable against one.", "The values with spin–orbit coupling rest on a further run, with no atom moved. All the others leave it out.", "The hull is built from a list of measured and predicted phases of these elements, in the same method. Most of those were relaxed by a learned potential and then loosely by DFT, which in a few left the potential's cell as it was.", "The formation energy is relative to bcc Rb, solid Hg, hcp Cd and F₂ molecules.", "Our list of phases has no other structure of this formula, so none was compared.", "The gap of a halide in r²SCAN is typically 25 to 35% too narrow, by our tests."], "structure": {"cell": {"a": 8.956}, "sites": [["Rb", "8c", 0.25, 0.25, 0.25], ["Hg", "4a", 0, 0, 0], ["Cd", "4b", 0.5, 0.5, 0.5], ["F", "24e", 0.2543, 0, 0]], "relaxed_in": "r²SCAN", "before_relaxation": {"source": "a calculated one from the Alexandria database", "space_group": "Fm-3m", "cell": {"a": 9.123}, "sites": [["Rb", "8c", 0.25, 0.25, 0.25], ["Hg", "4a", 0, 0, 0], ["Cd", "4b", 0.5, 0.5, 0.5], ["F", "24e", 0.2542, 0, 0]]}}, "values": {"formation_energy_eV_per_atom": -2.436, "energy_above_hull_meV_per_atom": 7, "cohesive_energy_eV_per_atom": 3.27, "band_gap_eV": 2.34, "gap_is_direct": true, "least_direct_gap_eV": 2.34, "density_g_per_cm3": 5.53, "volume_Å3_per_atom": 17.96, "magnetic_order": "none", "formation_energy_with_spin_orbit_eV_per_atom": -2.429, "band_gap_with_spin_orbit_eV": 2.26, "least_direct_gap_with_spin_orbit_eV": 2.26, "dimensions_of_bonding": 3, "is_polar": false, "nearest_neighbours_Å": {"Cd–F": 2.2, "Hg–F": 2.28, "Rb–F": 3.17}, "neighbours": {"Rb": "12 F at 3.17 Å [RbF₁₂ cuboctahedron]", "Hg": "6 F at 2.28 Å [HgF₆ octahedron]", "Cd": "6 F at 2.20 Å [CdF₆ octahedron]", "F": "1 Cd at 2.20 Å, 1 Hg at 2.28 Å (Cd–F–Hg 180°) and 4 Rb at 3.17 Å"}, "shortest_distances_of_other_pairs_Å": {"Rb–Hg": 3.88, "Rb–Cd": 3.88}, "lowest_mixture_of_other_formulas": [{"formula": "RbCdF3", "space_group": "Pm-3m", "share_of_atoms": 0.5, "formation_energy_eV_per_atom": -2.712, "structure_is_from": "the Materials Project"}, {"formula": "RbHgF3", "space_group": "Pnma", "share_of_atoms": 0.5, "formation_energy_eV_per_atom": -2.174, "structure_is_by_analogy": true}], "energy_above_that_mixture_meV_per_atom": 7}, "notes_on_the_results": {"notes": ["Through its 6 F, Hg shares corners with 6 Cd. Through its 6 F, Cd shares corners with 6 Hg. That count leaves out Rb.", "The RbHgF₃ in the mixture lies 11 meV per atom below a measured form, which is in space group Pm-3m (COD 1527534).", "No moments survive from a start with parallel spins.", "The band gap is direct, at Γ."]}, "run_times": {"relaxation_and_ground_state": ["The learned potential PET-MAD, first guess at the structure, which DFT may not use (10 atoms): 18 s on 4 vCPUs (AMD EPYC).", "r²SCAN single point, 3 runs (10 atoms): from 4 s (4×4×4 k-mesh, spin-polarised) to 5 s (4×4×4 k-mesh) on 4 vCPUs (AMD EPYC), summing to 13 s.", "r²SCAN relaxation (10 atoms, 4×4×4 k-mesh, 4 steps): 4 s on 4 vCPUs (AMD EPYC).", "r²SCAN single point with band energies, 2 runs (10 atoms, 4×4×4 k-mesh): 3 s (bands at 2 k-points) and 5 s (bands at 32 k-points) on 4 vCPUs (AMD EPYC).", "r²SCAN+SOC single point with band energies (10 atoms, 4×4×4 k-mesh, bands at 8 k-points): 7 s on 4 vCPUs (AMD EPYC).", "Together these used 3.3 vCPU-minutes."]}}